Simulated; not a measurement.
{"material": "amorphous La₆₆Ba₃₄ oxide", "nominal_atomic_percent": {"Ba": 14.59, "La": 28.33, "O": 57.08}, "how_its_cells_were_made": "The learned potential PET-MAD-S 1.6 cooled 6 melts of about 99 atoms (starting temperature 4000 to 4200 K) at 88 to 93 K/ps, with its pressure corrected to DFT's, to 45% of their starting temperature, and then to 300 K in a few ps. VASP, in r²SCAN+rVV10 without spin, then relaxed each glass's atoms and volume at 0 K. Springs kept the hot anions from pairing. So fast a quench leaves more disorder than a real glass has, and the composition may really crystallise or unmix.", "cell": "Number 5 of 6. One cell's values scatter about the glass's.", "atoms_in_the_cell": {"Ba": 14, "La": 28, "O": 56}, "structure": {"method": "A learned potential's quench, last relaxed in r²SCAN+rVV10 by our DFT code.", "cubic_cell_side_angstrom": 12.456, "positions_angstrom": {"Ba": [[3.55, 11.39, 0.16], [5.32, 11.91, 9.44], [6.98, 3.39, 3.36], [8.28, 9.29, 10.57], [1.74, 2.74, 0.59], [1.5, 9.17, 9.94], [1.69, 3.12, 5.61], [7.85, 10.96, 7.1], [1.69, 5.47, 8.76], [7.8, 7.61, 5.9], [0.87, 11.5, 3.48], [4.19, 3.23, 9.62], [7.74, 4.2, 8.24], [9.84, 0.66, 4.29]], "La": [[9.78, 9.52, 2.65], [6.0, 11.09, 4.34], [11.09, 10.57, 8.35], [4.41, 9.08, 7.23], [7.55, 11.8, 1.2], [1.08, 7.72, 5.83], [2.98, 6.37, 12.12], [5.04, 1.68, 6.52], [5.65, 7.08, 9.65], [5.94, 2.25, 12.32], [2.52, 11.73, 6.8], [9.65, 5.88, 2.35], [3.91, 1.46, 3.16], [11.38, 1.49, 7.7], [7.95, 5.39, 11.68], [1.7, 0.78, 9.85], [0.6, 7.09, 2.21], [11.22, 7.4, 11.6], [3.61, 8.7, 3.5], [11.44, 11.81, 11.99], [9.68, 2.49, 0.91], [10.93, 4.59, 5.29], [8.72, 1.03, 10.1], [4.36, 5.67, 6.12], [6.59, 7.89, 1.58], [11.43, 3.72, 10.55], [3.66, 4.95, 2.78], [10.63, 6.93, 8.12]], "O": [[2.31, 3.06, 3.2], [3.23, 10.53, 8.71], [4.8, 3.12, 1.58], [11.73, 1.99, 12.25], [9.26, 0.22, 12.32], [6.02, 1.0, 4.44], [2.96, 0.94, 5.21], [2.52, 0.07, 1.99], [1.83, 5.28, 1.44], [6.06, 12.41, 12.07], [9.44, 8.96, 7.61], [1.26, 9.03, 3.2], [11.94, 5.93, 9.92], [2.87, 7.21, 7.13], [12.41, 8.64, 7.76], [2.62, 9.72, 5.56], [9.31, 5.59, 6.58], [0.53, 12.15, 7.91], [6.63, 7.5, 11.77], [1.22, 11.51, 11.32], [4.83, 3.84, 4.7], [4.29, 7.15, 1.79], [5.47, 8.74, 5.06], [2.5, 4.42, 11.13], [2.75, 6.56, 4.31], [11.59, 6.23, 3.83], [6.52, 1.84, 8.34], [3.57, 1.29, 11.32], [8.03, 11.52, 9.39], [3.51, 4.0, 7.33], [9.63, 3.58, 3.22], [7.43, 5.58, 1.52], [11.63, 2.35, 5.56], [8.22, 11.06, 3.77], [12.41, 5.74, 6.71], [7.49, 1.66, 1.62], [10.86, 7.74, 1.42], [9.92, 2.91, 8.97], [0.51, 2.71, 9.12], [11.01, 11.58, 2.4], [1.02, 7.64, 12.25], [8.3, 9.59, 0.91], [9.16, 6.73, 10.1], [5.18, 11.52, 6.58], [8.19, 2.94, 11.61], [10.09, 12.18, 6.72], [6.13, 4.8, 10.32], [10.23, 4.92, 0.16], [6.14, 6.28, 7.41], [11.06, 9.6, 10.66], [5.22, 10.29, 2.31], [3.44, 7.37, 10.08], [10.91, 0.12, 9.84], [8.41, 7.71, 3.3], [6.21, 9.18, 8.71], [3.44, 1.0, 8.2]]}}, "density": {"method": "The volume that VASP's r²SCAN+rVV10 gave after the learned potential's quench.", "known_error": "It was 4% from the measured density (root mean square) in 45 oxide glasses and dense films.", "g_per_cm3": 5.76}, "thermal_conductivity": {"method": "Calculated by the harmonic theory of Allen and Feldman, in r²SCAN+rVV10 without spin, by our plane-wave PAW DFT code. That relaxed the cell's atoms again at its volume, to 0.003 eV/Å, and found its force constants by perturbation theory, at 500 eV and Γ. They were interpolated to 4×4×4 wavevectors, with the long-ranged forces of the Born charges. A mode's diffusivity sums its couplings to the others by the heat flux, and we gave that sum's delta function a Gaussian's standard deviation of 0.7 meV, which is four spacings of the lower half of the modes. The modes have Bose–Einstein statistics, and the structure is frozen at every temperature. Anharmonicity, the long free paths of sound waves, any electrons' heat and a film's interfaces are left out.", "known_error": "It usually reads low, and it failed its check on films. For about 55 bulk oxide glasses at room temperature, it gave a median 0.8 of the measured value, and 0.65 to 1.1 for eight in ten. About a quarter of those were measured as diffusivities, which we multiplied by our own heat capacities. For 19 oxide and nitride films the median was 0.8 too, but that range was 0.5 to 1.6, and it predicted the changes between one laboratory's films no better than assuming none. In–Zn and In–Ga–Zn oxides read 0.45 to 0.75, and no oxide of Hf or Zr could be checked. Other temperatures are nearly unchecked, and the cold values can be much lower still, as Si₃N₄'s was at 100 K.", "cautions": ["Some of these results are doubtful; see the notes after them."], "at_300_k_w_per_m_k": 0.613, "along_x_y_and_z_at_300_k_w_per_m_k": [0.588, 0.628, 0.621], "by_temperature_w_per_m_k": {"100 K": 0.399, "150 K": 0.497, "200 K": 0.555, "250 K": 0.59, "300 K": 0.613, "400 K": 0.638, "500 K": 0.651, "600 K": 0.658}, "notes_on_the_results": {"cautions": ["In this cell, some interpolated modes away from Γ are imaginary, and are left out."]}}, "dielectric_response": {"method": "Perturbation theory in r²SCAN+rVV10 by our DFT code, on a shifted 2×2×2 mesh, with the ions' part from the harmonic modes at Γ. One soft mode can dominate that part in a cell.", "known_error": "These weren't themselves checked against measurements. In 356 oxide cells both constants were a median 2% above those of a method in VASP, whose static constant erred by about 25% against measured oxides. That one was 1.6 to 1.8 times too high for five of nine films with much La or Zr, and only 0.4 to 0.6 of the four highest measured constants, those of Nb₂O₅, SrTa₂O₆, LaLuO₃ and a bismuth borate.", "electronic_dielectric_constant": 4.01, "static_dielectric_constant": 23.9, "mean_born_charges_e": {"Ba": 2.66, "La": 3.88, "O": -2.61}}, "run_times": ["r²SCAN+rVV10 relaxation, perturbation theory with a field and Allen–Feldman sums in our DFT code (98 atoms): 791 s on 16 vCPUs (AMD EPYC)."]}